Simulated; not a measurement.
{"formula": "LiSc2Te3", "space_group": "Immm", "property": "electric field gradients and quadrupole couplings", "method": {"name": "r²SCAN+rVV10", "program": "dft", "known_error": "In our tests on 74 crystals, 83 quadrupole couplings of various elements lay typically 10% from the measured ones, and within 25% four times in five, though small ones can be far off."}, "notes": ["The gradients are for atoms at rest. Vzz is the tensor's principal value of largest size. A coupling is the size of eQVzz/h, for the isotope's tabulated quadrupole moment Q (Stone, IAEA, INDC(NDS)-0833, 2021). A site's number counts its element's sites in the structure's order.", "Spin–orbit coupling is left out, which can move the gradients at and beside Te. In our tests it moved some heavy elements' by next to nothing, and Bi's in Bi₂Se₃ by over half."], "caution": "Some of these results are doubtful; see the notes after them.", "values": {"sites": {"Li": {"Vzz_1e21_V_per_m2": -0.03}, "Sc": {"Vzz_1e21_V_per_m2": 0.65, "asymmetry": 0.82, "Vzz_axis": "along b (towards a neighbouring Te)", "isotope": "45Sc", "quadrupole_coupling_size_MHz": 3.46, "highest_NQR_line_MHz": 0.688}, "Te1": {"Vzz_1e21_V_per_m2": -7.46, "asymmetry": 0.03}, "Te2": {"Vzz_1e21_V_per_m2": 2.94, "asymmetry": 0.05}}}, "structure": {"cell": {"a": 4.118, "b": 5.862, "c": 12.528}, "sites": [["Li", "2a", 0, 0, 0], ["Sc", "4i", 0, 0, 0.3344], ["Te", "2d", 0.5, 0, 0.5], ["Te", "4j", 0.5, 0, 0.1668]], "relaxed_in": "r²SCAN+rVV10", "starting_structure": "a calculated one from the Alexandria database"}, "ground_state": {"method": "r²SCAN+rVV10", "program": "dft", "energy_above_hull_meV_per_atom": 30, "magnetic_order": "none"}, "notes_on_the_results": {"notes": ["At Li, Te1 and Te2, a coarser mesh of k-points may change the gradient by up to a quarter, or by 0.04 × 10²¹ V/m² where it is small.", "At Li the asymmetry comes out as 0.34, and 7Li's coupling and highest NQR line as 0.029 and 0.015 MHz. Only Vzz is given as a value, and it shows only that the gradient is near zero, since in a metal so small a one may be mostly the k-mesh's noise.", "Where the asymmetry is near 1, Vzz's sign and axis say little."]}, "run_times": {"this_property": ["r²SCAN+rVV10 single point with electric field gradients, 2 runs (6 atoms): 11 s (1,280 k-points) and 21 s (2,560 k-points) on 16 vCPUs (Intel Xeon)."]}}